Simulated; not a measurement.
{"formula": "Sr2GeO4", "space_group": "P2_1/m", "property": "band gap", "method": {"name": "HSE06, without phonons or spin–orbit coupling, but for the values that name the coupling", "program": "dft"}, "structure": {"cell": {"a": 5.731, "b": 5.858, "c": 6.951, "beta": 109.32}, "sites": [["Sr", "2e", 0.1838, 0.25, 0.0312], ["Sr", "2e", 0.2893, 0.25, 0.5703], ["Ge", "2e", 0.7483, 0.25, 0.2015], ["O", "2e", 0.5494, 0.25, 0.3467], ["O", "2e", 0.5825, 0.25, 0.938], ["O", "4f", 0.0442, 0.5176, 0.7417]], "relaxed_in": "r²SCAN", "starting_structure": "a calculated one from the Open Quantum Materials Database"}, "values": {"band_gap_eV": 5.38, "gap_type": "direct", "valence_top_at": "Γ", "conduction_bottom_at": "Γ", "least_direct_gap_eV": 5.38, "band_gap_with_spin_orbit_eV": 5.38}, "ground_state": {"method": "r²SCAN", "program": "dft", "energy_above_hull_meV_per_atom": 71, "band_gap_eV": 4.39, "magnetic_order": "none"}, "notes_on_the_results": {"notes": ["Spin–orbit coupling doesn't change the gap in r²SCAN on this structure, and so is taken not to change HSE06's.", "The remaining notes are on the crystal's structure and ground state.", "The crystal lies 71 meV per atom above another structure of this formula, one from the Materials Project in space group Pna2_1."], "on_the_method": {"known_error": "In our tests on crystals other than halides to which it gave 4 to 6 eV, HSE06 missed 14 measured band gaps by 0.4 eV on average, nearly always too narrow, and 28 edges of absorption by as much, either way."}}, "run_times": {"this_property": ["HSE06 single point with band energies (14 atoms, 24 k-points, bands at 5 k-points): 14 s on 16 vCPUs (AMD EPYC).", "r²SCAN+SOC single point with band energies (14 atoms, 48 k-points, with a search for the band edges over many further k-points): 13 s on 16 vCPUs (AMD EPYC).", "Together these used 7.2 vCPU-minutes.", "Of these, the runs added for a study of the band edges with spin–orbit coupling (methods run: r²SCAN+SOC) used 3.5 vCPU-minutes.", "A calculation may also rest on runs that weren't added for it."]}}